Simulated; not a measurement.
{"material": "amorphous Ge₁₃Te₆₉Se₁₈", "family": "selector and phase-change alloys", "design": {"base": "Te", "second": "Ge", "second_percent": 13, "third": "Se", "third_percent": 18, "fourth": null, "fourth_percent": 0}, "nominal_atomic_percent": {"Ge": 13.0, "Se": 18.0, "Te": 69.0}, "method": "One cell of this glass, which learned potentials quenched from the melt and DFT then relaxed. One cell's values scatter about the glass's. The melts were cooled under a load, which was chosen to bring six trial glasses near their measured densities. So fast a quench leaves more disorder than a real glass has, and the composition may really crystallise or unmix. VASP then calculated the cells in r²SCAN+rVV10 at one k-point, without spin. A cell counts as relaxed if no force is over 0.15 eV/Å. A learned potential proposes how the ions follow a strain or a field, and directions in which it slides are pinned. That can leave one cell's modulus a fifth too high. The moduli are Voigt's averages, an upper bound. Neighbours are counted within 0.4 Å of the sum of their covalent radii but not across four-membered rings, and their means are over the atoms. The mean bond length averages each kind of bond's median. The formation energy is from the elements' crystals and molecules, whose runs had their own cutoff and k-meshes, with no correction. The electrons' responses are plain r²SCAN's. The spectrum is of independent electrons on a finer mesh, with the empty bands raised by HSE06's shift. Tauc's line is fitted where α is 100,000 to 400,000 per cm. The index is at 1550 nm, from that spectrum alone. The index leaves out the defects' absorption, below the Tauc gap or under 0.25 eV in r²SCAN. A nearly gapless cell's index can be a fifth from the others'.", "check_against_measurements": {"summary": "Against measurements on chalcogenide films and glasses, this method's mean error, and its root-mean-square error in a change, were: density 3% low and 4% (32 cases, and 1 with no value); Young's modulus 14% low and 20% (32 cases); index 7% high and 11% (18 cases); dielectric constant κ 4% high and 24% (8 cases, and 2 with no value); Tauc gap 22% low and 29% (27 cases). Over amorphous materials of all sorts, they were 1% high and 2% for 50 bond lengths, and 1% high and 13% for 53 coordination numbers. Between like materials the Tauc gap did no better than predicting no change. There were too few cases to judge dielectric constant κ. No formation energy or thermal conductivity was compared.", "properties": {"density": {"bar": "met", "least_change_taken_as_resolved": "10%"}, "Young's modulus": {"bar": "missed, with an error in a change of 20%, against a bar of 13% and 44% for predicting no change", "least_change_taken_as_resolved": "22%"}, "refractive index": {"bar": "missed, with an error in a change of 11%, against a bar of 3.5% and 22% for predicting no change", "least_change_taken_as_resolved": "13%"}, "mean bond length": {"bar": "missed, with an error in a change of 2.7% among films, against a bar of 2% and 22% for predicting no change", "least_change_taken_as_resolved": "4%"}, "mean coordination number": {"bar": "missed, with an error in a change of 13% (15% among films), against a bar of 10% and 69% for predicting no change", "least_change_taken_as_resolved": "17%"}}, "failed": {"Tauc gap, between like materials": "an error in a change of 29%, against a bar of 9% and 24% for predicting no change"}}, "atoms_in_the_cell": {"Ge": 13, "Se": 18, "Te": 69}, "density_g_per_cm3": 5.387, "youngs_modulus_gpa": 21.645, "mean_coordination": 2.54, "mean_bond_length_angstrom": 2.709, "formation_energy_ev_per_atom": 0.041, "refractive_index": 4.493, "tauc_gap_ev": 0.546, "bulk_modulus_gpa": 16.957, "shear_modulus_gpa": 8.407, "hse06_gap_between_levels_at_gamma_ev": 0.574, "failures": ["It gave no response to a field. The electrons didn't reach self-consistency."], "structure_from_the_learned_potential": {"cubic_cell_side_angstrom": 15.074, "positions_angstrom": {"Ge": [[5.826, 4.12, 7.391], [11.553, 4.83, 13.212], [13.636, 7.112, 14.982], [10.47, 6.262, 1.491], [13.818, 6.864, 7.526], [11.012, 5.452, 5.537], [4.346, 3.865, 12.571], [10.787, 8.52, 8.313], [13.427, 2.597, 5.572], [0.265, 4.347, 13.499], [14.496, 3.637, 8.92], [9.146, 9.193, 2.714], [13.486, 1.034, 2.315]], "Se": [[11.204, 3.133, 6.124], [13.54, 0.32, 6.31], [11.211, 1.179, 1.703], [9.523, 5.694, 3.643], [10.492, 4.261, 0.199], [10.085, 5.134, 11.355], [12.16, 7.093, 13.144], [7.969, 2.626, 2.451], [14.653, 5.076, 0.569], [7.677, 3.793, 5.993], [12.454, 7.521, 1.951], [8.922, 7.838, 0.638], [13.939, 3.135, 3.337], [13.026, 6.633, 5.246], [14.811, 0.75, 0.409], [12.893, 5.368, 9.125], [0.161, 3.707, 6.631], [13.124, 8.959, 8.4]], "Te": [[0.907, 12.078, 1.267], [5.624, 13.769, 2.96], [4.515, 11.47, 13.976], [9.745, 12.872, 7.739], [7.566, 5.972, 12.727], [3.587, 2.991, 6.658], [0.922, 0.138, 9.148], [4.528, 13.008, 10.988], [1.621, 4.265, 10.165], [7.518, 8.889, 7.157], [9.867, 14.673, 3.903], [13.706, 13.396, 15.052], [10.3, 1.345, 12.385], [0.358, 8.727, 14.05], [12.123, 10.712, 14.546], [4.607, 6.372, 10.138], [7.545, 0.235, 1.418], [7.65, 1.155, 5.97], [2.334, 2.652, 14.028], [6.699, 2.813, 13.416], [10.014, 10.127, 6.404], [13.892, 10.475, 11.999], [4.812, 6.413, 13.513], [1.396, 14.379, 11.834], [0.571, 9.229, 4.477], [3.164, 9.143, 1.034], [9.587, 6.252, 7.599], [8.057, 13.089, 5.504], [6.883, 11.691, 10.398], [3.971, 1.899, 10.032], [1.338, 7.113, 7.225], [3.253, 8.706, 10.717], [1.608, 9.561, 8.459], [4.646, 0.811, 4.588], [12.282, 12.549, 10.6], [8.571, 0.306, 8.679], [14.997, 11.49, 6.601], [2.526, 3.346, 1.815], [13.281, 2.994, 12.552], [2.232, 0.974, 3.126], [11.746, 12.613, 3.412], [3.27, 11.742, 3.863], [13.415, 1.259, 9.303], [8.503, 14.348, 11.464], [0.982, 6.38, 12.015], [5.095, 6.671, 7.37], [9.924, 2.901, 9.93], [14.011, 10.399, 2.591], [5.004, 9.814, 4.965], [5.477, 5.764, 3.752], [6.351, 4.316, 1.459], [1.675, 7.34, 2.582], [1.339, 11.647, 11.33], [5.741, 8.154, 0.869], [5.394, 0.738, 14.752], [7.504, 7.671, 10.475], [4.383, 14.561, 8.663], [6.632, 10.476, 2.374], [7.178, 11.911, 14.856], [10.914, 14.573, 14.698], [3.034, 4.889, 4.571], [10.391, 12.343, 12.598], [2.205, 12.988, 6.115], [6.434, 3.18, 9.769], [5.891, 11.082, 7.681], [14.141, 14.192, 4.052], [2.924, 13.591, 14.764], [9.931, 9.15, 10.663], [9.996, 11.378, 1.33]]}}, "structure_relaxed_by_dft": {"cubic_cell_side_angstrom": 15.101, "positions_angstrom": {"Ge": [[5.735, 4.265, 7.306], [11.522, 4.905, 13.235], [13.795, 7.098, 14.953], [10.698, 6.365, 1.519], [13.729, 6.83, 7.661], [10.98, 5.485, 5.535], [4.177, 4.149, 12.559], [10.684, 8.469, 8.364], [13.406, 2.672, 5.427], [0.286, 4.261, 13.435], [14.226, 3.494, 8.892], [9.418, 9.118, 2.951], [13.473, 1.399, 2.066]], "Se": [[11.177, 3.136, 6.049], [13.698, 0.317, 5.901], [11.171, 1.208, 1.812], [9.589, 5.764, 3.586], [10.686, 4.328, 0.293], [9.917, 5.074, 11.499], [12.211, 7.156, 13.19], [7.604, 2.668, 2.31], [14.807, 5.042, 0.492], [7.439, 3.929, 5.701], [12.751, 7.518, 1.984], [9.225, 8.042, 0.699], [13.946, 3.416, 3.245], [12.99, 6.691, 5.35], [14.648, 0.969, 0.089], [12.759, 5.327, 9.238], [0.002, 3.755, 6.669], [13.024, 8.931, 8.513]], "Te": [[1.038, 11.818, 0.862], [5.893, 13.854, 3.127], [5.062, 11.582, 14.037], [9.783, 12.835, 7.973], [7.411, 6.001, 12.846], [3.555, 2.937, 6.713], [0.529, 15.082, 8.972], [4.541, 13.094, 11.068], [1.351, 3.786, 10.189], [7.417, 8.869, 7.138], [9.846, 14.734, 4.143], [13.728, 13.565, 15.049], [10.435, 1.195, 12.533], [0.599, 8.523, 13.925], [12.528, 10.701, 14.495], [4.309, 6.452, 10.002], [7.465, 0.339, 1.29], [7.605, 1.338, 6.014], [2.349, 2.587, 13.926], [6.554, 3.016, 13.278], [9.975, 10.117, 6.464], [13.968, 10.329, 12.013], [4.717, 6.494, 13.905], [0.971, 14.49, 11.634], [0.654, 9.323, 4.421], [3.414, 9.405, 1.085], [9.477, 6.214, 7.572], [8.09, 13.206, 5.766], [6.806, 11.679, 10.422], [4.16, 1.88, 9.96], [1.229, 7.069, 7.414], [3.446, 8.944, 10.737], [1.519, 9.573, 8.532], [5.029, 0.763, 4.822], [12.279, 12.473, 10.766], [8.598, 0.146, 9.098], [15.052, 11.56, 6.657], [2.566, 2.942, 1.89], [13.221, 3.093, 12.423], [2.186, 0.558, 3.141], [11.758, 12.701, 3.801], [3.197, 11.605, 3.728], [13.051, 1.127, 9.099], [8.47, 14.316, 11.731], [0.972, 6.156, 11.804], [4.924, 6.82, 7.241], [9.945, 2.724, 10.058], [14.201, 10.612, 2.615], [5.012, 9.856, 4.983], [5.192, 5.887, 3.349], [5.962, 4.359, 1.089], [1.821, 7.584, 2.507], [1.393, 11.783, 11.703], [5.998, 8.336, 1.109], [5.515, 0.521, 14.366], [7.325, 7.582, 10.484], [4.262, 14.526, 8.672], [6.964, 10.528, 2.612], [7.593, 12.014, 0.025], [10.902, 14.469, 14.845], [2.967, 4.651, 4.499], [10.471, 12.203, 12.835], [2.241, 12.985, 5.979], [6.523, 3.309, 9.6], [5.776, 11.086, 7.665], [14.512, 14.568, 3.581], [3.466, 13.45, 0.279], [9.718, 9.102, 10.68], [10.484, 11.356, 1.717]]}}, "run_times": ["melt and quench on a learned NEP in LAMMPS, and an anneal on PET-MAD-S 1.6, 6 runs (100 atoms): 685 to 1,204 s each on 4 vCPUs (AMD EPYC, Intel Xeon).", "r²SCAN+rVV10 relaxation in VASP, 6 runs (100 atoms): 1,206 to 2,623 s each on 16 vCPUs (AMD EPYC, Intel Xeon).", "r²SCAN response to a field in VASP, with no result, 2 runs: 129 to 11,090 s each on 16 vCPUs (AMD EPYC).", "r²SCAN+rVV10 elastic constants in VASP, 6 runs (100 atoms): 968 to 2,622 s each on 16 vCPUs (AMD EPYC).", "HSE06 levels in VASP, 4 runs (100 atoms): 187 to 294 s each on 16 vCPUs (AMD EPYC).", "r²SCAN optical spectrum in VASP, 4 runs (100 atoms): 517 to 1,164 s each on 16 vCPUs (AMD EPYC, Intel Xeon).", "r²SCAN response to a field in VASP, 2 runs (100 atoms): 2,505 to 5,045 s each on 16 vCPUs (AMD EPYC, Intel Xeon).", "r²SCAN+rVV10 force constants in VASP, 2 runs (100 atoms): 852 to 1,207 s each on 16 vCPUs (AMD EPYC)."]}